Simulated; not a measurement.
{"formula": "GaV3O8", "space_group": "Cm", "property": "quasiparticle band gap", "method": {"name": "G₀W₀ from r²SCAN, without phonons or spin–orbit coupling, but for the values that name the coupling", "program": "VASP 6.6.1", "known_error": "In our tests on 16 magnetic insulators of 3d metals, G₀W₀ from r²SCAN missed the measured gap, mostly an optical one, by 0.35 eV on average and by 1.1 at worst, and was usually too narrow. Our tests of G₀W₀ on magnets broadened the response by 0.4 eV, and not by 0.1 as here, and didn't use VASP's spectral method."}, "notes": ["The d orbitals of V are filled as in the ground state, but neither r²SCAN nor G₀W₀ has a U.", "The least direct gap is taken within one spin.", "VASP gives the quasiparticle levels, in the ground state's magnetic order, and our own scripts extrapolate them in k-points and basis and interpolate them between k-points.", "Coordinates of k are in the reciprocal axes of the conventional cell.", "The remaining notes are on the crystal's structure and ground state.", "r²SCAN+U can choose the wrong magnetic order, or give one to a crystal that really has none.", "A U can give moments to a compound with one d electron that really has none, as it does the metal SrVO₃, and VO₂, whose ions really pair."], "caution": "The crystal's structure or ground state is in some doubt; see the notes after the results.", "structure": {"cell": {"a": 11.843, "b": 3.723, "c": 6.477, "beta": 106.95}, "sites": [["Ga", "2a", 0, 0, 0], ["V", "2a", 0.0914, 0, 0.5696], ["V", "2a", 0.3017, 0, 0.0346], ["V", "2a", 0.3971, 0, 0.6141], ["O", "2a", 0.0618, 0, 0.3034], ["O", "2a", 0.1511, 0, 0.9446], ["O", "2a", 0.2566, 0, 0.6487], ["O", "2a", 0.3377, 0, 0.3016], ["O", "2a", 0.4578, 0, 0.9492], ["O", "2a", 0.5629, 0, 0.6119], ["O", "2a", 0.8309, 0, 1.0017], ["O", "2a", 0.9412, 0, 0.6532]], "relaxed_in": "r²SCAN+U (U = 1 eV on V)", "starting_structure": "a calculated one from the Alexandria database"}, "values": {"band_gap_eV": 0.74, "gap_type": "indirect, but nearly direct", "valence_top_at": "zone-boundary point k = (0, 0, 0.5)", "conduction_bottom_at": "zone-boundary point k = (0.5, 0.5, −0.5)", "least_direct_gap_eV": 0.81, "least_direct_gap_at": "zone-boundary point k = (0.5, 0.5, −0.5)", "numerical_error_eV": 0.07, "band_gap_with_spin_orbit_eV": 0.73, "band_gap_in_r²SCAN_eV": 0.32, "distance_between_the_two_spins'_valence_tops_eV": 2.63, "distance_between_the_two_spins'_conduction_bottoms_eV": 0.3, "quasiparticle_weight_at_valence_top": 0.62, "quasiparticle_weight_at_conduction_bottom": 0.61}, "ground_state": {"method": "r²SCAN+U", "program": "our DFT code", "energy_above_hull_meV_per_atom": 32, "band_gap_eV": 0.66, "magnetic_order": "ferromagnetic", "kind_of_order_is_decided_in_this_method": false}, "notes_on_the_results": {"notes": ["Both edges belong to the majority spin.", "The valence top of the majority spin lies 2.63 eV above the other spin's, and the conduction bottom of the majority spin lies 0.30 eV below the other spin's. The two bottoms lie 0.27 eV apart in r²SCAN+U and 0.37 eV apart in r²SCAN.", "By their charge within the atoms' spheres, the states at the top are 71% V d and 14% O p, and those at the bottom 76% V d. Those at the other spin's bottom are 73% V d. In these runs r²SCAN's own gap is 0.32 eV. The electrons' permittivity ε∞, in the RPA on r²SCAN's orbitals, is 8.5 on the finest mesh. The quasiparticles' weights Z are 0.62 at the top and 0.61 at the bottom.", "Convergence: meshes of 6 and 24 k-points, with the screening and the empty bands cut off at 100 eV, put the two edge states 0.77 eV apart. Extrapolating the mesh changes that by −0.01 eV, and extrapolating the basis by −0.02 eV. These steps are numerical, and only their sum is G₀W₀'s gap. The basis's effect was found on a coarse mesh, with cutoffs of up to 390 eV, and carried to these states by a fit on their orbitals. The gap's numerical error is about ±0.07 eV, mostly from the basis. The error of the conduction bottoms' distance is about ±0.08 eV.", "With spin–orbit coupling and the spins along c, the gap is 0.73 eV and the two spins' conduction bottoms lie 0.31 eV apart. The shifts are those of like states in self-consistent r²SCAN+U, at the edges' k-points and others near them in energy. That run has a U of 4 eV, starts from the collinear filling of the d orbitals, and tries no other.", "The main G₀W₀ runs broaden the response by 0.1 eV, on 512 frequencies, and find the self-energy by VASP's spectral method, with their GW step on an unpatched build. Those for the basis's effect, of which only the differences are used, broaden it by 0.4 eV, on 128, without that method. The numerical error has no term for either broadening, which can leave the gap too wide where the starting gap is narrow.", "The numerical error leaves out that of the integral over frequency in the basis's runs, which is least accurate for empty d levels.", "The remaining notes are on the crystal's structure and ground state.", "Another structure of this formula, one from Alexandria in space group Cm too, with much the same sites, lies 5 meV per atom below the crystal.", "The magnetic order is undecided, since the lowest states are too close to rank with confidence."]}, "run_times": {"this_property": ["Our DFT code, r²SCAN+U single point with band energies (12 atoms, 300 k-points, bands at 6 k-points, spin-polarised): 14 s on 16 vCPUs (AMD EPYC)."]}}